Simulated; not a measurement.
{"formula": "C12H16N6O10", "space_group": "P-1", "property": "spin–orbit splittings at the band edges", "method": {"name": "r²SCAN with spin–orbit coupling", "program": "dft", "known_error": "In our tests on 11 semiconductors with no atom heavier than tellurium, r²SCAN's split-off energies were typically 5% under the measured ones (in Carrier and Wei, arXiv:cond-mat/0403409), while its gaps are usually too narrow, and its spin splittings have had only one test against measurement (Sakano et al., arXiv:1205.3005)."}, "notes": ["The bands, and so the gap, were made self-consistent with spin–orbit coupling, with no atom moved.", "The crystal has an inversion, which with time reversal keeps every level twofold, so no band's spins are split.", "Coordinates of k are in the reciprocal axes of the conventional cell.", "The remaining notes are on the crystal's structure and ground state.", "In a crystal of molecules, the gap in r²SCAN+rVV10 was typically 35 to 45% narrower than by G₀W₀ in our tests."], "structure": {"cell": {"a": 5.161, "b": 6.447, "c": 12.209, "alpha": 102.06, "beta": 95.2, "gamma": 110.09}, "sites": [["C", "2i", 0.0159, 0.3861, 0.2134], ["C", "2i", 0.1093, 0.3197, 0.1132], ["C", "2i", 0.1425, 0.4532, 0.7702], ["C", "2i", 0.25, 0.1714, 0.1114], ["C", "2i", 0.2785, 0.0938, 0.2082], ["C", "2i", 0.4194, 0.9295, 0.2212], ["H", "2i", 0.0755, 0.3834, 0.04], ["H", "2i", 0.2097, 0.0869, 0.4326], ["H", "2i", 0.2414, 0.1671, 0.5785], ["H", "2i", 0.2072, 0.8929, 0.5113], ["H", "2i", 0.2053, 0.5508, 0.4418], ["H", "2i", 0.266, 0.601, 0.5734], ["H", "2i", 0.3356, 0.1167, 0.0378], ["H", "2i", 0.3593, 0.2355, 0.8516], ["O", "2i", 0.1825, 0.374, 0.8539], ["O", "2i", 0.2216, 0.4162, 0.6771], ["O", "2i", 0.3049, 0.6727, 0.5105], ["O", "2i", 0.425, 0.8646, 0.3077], ["O", "2i", 0.4692, 0.1308, 0.8665], ["N", "2i", 0.0599, 0.3114, 0.3047], ["N", "2i", 0.1498, 0.0339, 0.5057], ["N", "2i", 0.1843, 0.1646, 0.3014]], "relaxed_in": "r²SCAN+rVV10", "starting_structure": "a measured one from the Crystallography Open Database"}, "values": {"r²SCAN_gap_without_the_coupling_eV": 2.82, "r²SCAN_gap_with_the_coupling_eV": 2.82, "valence_top_at": "near k = (0, 0.08, 0.25)", "conduction_bottom_at": "near k = (−0.5, 0.02, 0.52)", "valence_spin_splitting_meV": 0, "valence_spin_splitting_coefficient_α_eV_Å": 0, "conduction_spin_splitting_meV": 0, "conduction_spin_splitting_coefficient_α_eV_Å": 0}, "ground_state": {"method": "r²SCAN+rVV10", "program": "dft", "energy_above_hull_meV_per_atom": 217, "magnetic_order": "none"}, "notes_on_the_results": {"notes": ["Without the coupling, neither edge is a threefold level that lies clear of the other bands, so no split-off energy is given.", "The remaining notes are on the crystal's structure and ground state.", "Its volume ends 5% smaller than in the measured structure from which it began. The calculation leaves out thermal and zero-point expansion."]}, "run_times": {"this_property": ["r²SCAN single point, 2 runs (44 atoms): 5 s (30 k-points) and 25 s (120 k-points) on 16 vCPUs.", "r²SCAN single point with band energies, 2 runs (44 atoms, 30 k-points): 13 s (bands at 107 k-points) and 15 s (bands at 59 k-points) on 16 vCPUs.", "r²SCAN+SOC single point with band energies (44 atoms, 30 k-points, with a search for the band edges over many further k-points): 44 s on 16 vCPUs (AMD EPYC).", "Together these used 27 vCPU-minutes."]}}